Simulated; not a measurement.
{"formula": "Ta2FeAl3", "space_group": "P6_3/mmc", "property": "magnetic moments under pressure", "method": {"name": "r²SCAN, from cells of slightly less and more volume with the shape and atoms relaxed, at 0 K", "program": "dft", "known_error": "In our tests of r²SCAN on three strongly magnetic metals, the net moment's fall with pressure was within 12% of the measured one in two of them, but three times too small in YFe₂, and in 29 crystals whose d ln m/d ln V was 1 or more, another meta-GGA found no magnetic order in half, and typically differed by a factor of two in the rest."}, "notes": ["The values leave out spin–orbit coupling.", "The remaining notes are on the crystal's structure and ground state.", "r²SCAN can give a metal moments that are too large, or that the real one lacks, and can choose the wrong order."], "values": {"log_moment_slope_with_log_volume": 1.38, "hydrostatic_bulk_modulus_GPa": 172}, "structure": {"cell": {"a": 5.058, "c": 8.041}, "sites": [["Ta", "4f", "1/3", "2/3", 0.0647], ["Fe", "2a", 0, 0, 0], ["Al", "6h", 0.8325, 0.665, 0.25]], "relaxed_in": "r²SCAN", "starting_structure": "a calculated one from the Open Quantum Materials Database"}, "ground_state": {"method": "r²SCAN", "program": "dft", "energy_above_hull_meV_per_atom": 0, "magnetic_order": "antiferromagnetic"}, "notes_on_the_results": {"notes": ["With 2% less and more volume (steps of 0.02 in ln V), and the shape and atoms relaxed, in the same magnetic order, the pressure changes by +3.58 and −3.30 GPa, which is a bulk modulus of 172 GPa. Each 1% of volume changes a by 0.33% and c by 0.33%.", "The integral of the spin density's size, which is 0.48 μB per atom, changes by −2.79% when squeezed and by +2.74% when stretched, so d ln m/d ln V is 1.38."]}, "run_times": {"this_property": ["r²SCAN relaxation in a fixed cell, 5 runs (12 atoms, 600 k-points, spin-polarised): from 11 s (1 step) to 30 s (4 steps) on 16 vCPUs (AMD EPYC), summing to 1.7 min."]}}